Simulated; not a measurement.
{"formula": "TlBaUSe4", "space_group": "I4mm", "property": "band gap", "method": {"name": "HSE06, without phonons or spin–orbit coupling", "program": "dft", "known_error": "We have no test on such magnets, and in our tests on four magnetic dioxides of actinides HSE06 missed the measured gap by 0.3 eV on average."}, "notes": ["Whether the gap is direct is judged in the zone of the magnetic cell, which is twice as large as the crystal's primitive cell and folds its bands.", "Spin–orbit coupling, which is left out, splits a partly filled f shell, and may change this gap markedly.", "The remaining notes are on the crystal's structure and ground state.", "A partly filled 5f shell has several states in r²SCAN, and a calculation can end in one that is up to 0.1 eV per atom above the lowest, with another gap and another ranking of the magnetic orders.", "The ground state's moments on uranium are the spins alone, without the orbital moments that spin–orbit coupling brings. The real moments on uranium, and their order, may be quite different, or they may vanish.", "r²SCAN puts the filled 5f levels of uranium too high and the empty ones too low, so the real gap may be much wider than r²SCAN's.", "r²SCAN+rVV10 can choose the wrong magnetic order, or give one to a crystal that really has none."], "structure": {"cell": {"a": 5.396, "c": 16.208}, "sites": [["Tl", "2a", 0, 0, 0], ["Ba", "2a", 0, 0, 0.2832], ["U", "2a", 0, 0, 0.6422], ["Se", "2a", 0, 0, 0.4791], ["Se", "2a", 0, 0, 0.8098], ["Se", "4b", 0, 0.5, 0.1497]], "relaxed_in": "r²SCAN+rVV10", "starting_structure": "a calculated one from the Alexandria database"}, "values": {"band_gap_eV": 1.53, "gap_type": "indirect", "least_direct_gap_eV": 1.62, "band_gap_with_spin_orbit_eV": null}, "ground_state": {"method": "r²SCAN+rVV10", "program": "dft", "energy_above_hull_meV_per_atom": 85, "band_gap_eV": 0.89, "band_gap_with_spin_orbit_eV": 0.72, "magnetic_order": "antiferromagnetic"}, "notes_on_the_results": {"notes": ["HSE06 with spin–orbit coupling isn't set up here for magnets. The change that the coupling makes in r²SCAN+rVV10 would leave a gap of 1.36 eV, but what it does to this partly filled shell there needn't hold in HSE06."]}, "run_times": {"this_property": ["HSE06 single point with band energies (14 atoms, 3×3×3 k-mesh, bands at 7 k-points, spin-polarised): 17 min on 16 vCPUs (Intel Xeon).", "HSE06 single point with band energies (14 atoms, 3×3×3 k-mesh, bands at 7 k-points, spin-polarised): 11 min on 32 vCPUs (Intel Xeon).", "PBEsol+U single point, 2 runs (14 atoms, 6 k-points, spin-polarised): 35 to 40 s each on 4 vCPUs (Intel Xeon).", "PBEsol+U search for the lowest filling of the orbitals (14 atoms, 6 k-points, spin-polarised, light settings): 27 s on 4 vCPUs (Intel Xeon).", "Together these used 10 vCPU-hours."]}}